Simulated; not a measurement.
{"formula": "ScMg3Zn8", "space_group": "P3m1", "property": "orbital make-up of the electronic states", "method": {"name": "r²SCAN, with Löwdin's projections of the states", "program": "our DFT code", "known_error": "In our tests on 61 crystals, our DFT code and VASP agreed within 0.05 eV on a centre and 1 point on a share nine times in ten, but another choice of orbitals often changes a share by 10 to 60% of itself, and typically moves a centre by 0.1 eV, or by 0.3 for an early metal's d and 0.7 for a metal's p."}, "notes": ["Our DFT code projects the states on free atoms' orbitals, made orthogonal by Löwdin's method, and our own script averages over energy, so counts and shares are approximate.", "A shell's centre is the mean energy of the middle 80% of its filled states, over all its element's atoms, and its marks are the means around their 10% and 90% points. Its count includes its share of the bonds, so a formally empty shell has one too.", "In our tests against measurement (in arXiv:1505.05245 and arXiv:2007.11150), r²SCAN put the d states of Zn and Cd 1.6 to 3.2 eV too high.", "Energies are from the Fermi level, and states are counted down to −17 eV. A shell may have gaps between its marks, so its centre is a mean and needn't be a level. Weight in a distant band can pull a mark far out, and the centre too.", "Densities of states are of both spins, and are converged to about 5%, except beside narrow peaks and in dips. Those at the Fermi level are averaged over about 0.1 eV, so beside a steep edge they take in its tail.", "The d shell of Sc is wide enough to take in part of the neighbours' states, so its weight in the filled states and at the Fermi level can be too high."], "caution": "Some of these results are doubtful; see the notes after them.", "structure": {"cell": {"a": 5.145, "c": 8.444}, "sites": [["Sc", "1a", 0, 0, 0], ["Mg", "1a", 0, 0, 0.3729], ["Mg", "1b", "1/3", "2/3", 0.4994], ["Mg", "1b", "1/3", "2/3", 0.8748], ["Zn", "1c", "2/3", "1/3", 0.4445], ["Zn", "1c", "2/3", "1/3", 0.9413], ["Zn", "3d", 0.4975, 0.5025, 0.1906], ["Zn", "3d", 0.8367, 0.1633, 0.6901]], "relaxed_in": "r²SCAN", "starting_structure": "a calculated one from the Materials Project"}, "values": {"filled_shells": {"Sc 3d": {"electrons_per_atom": 2.4, "centre_eV": -1.68, "lower_mark_eV": -5.6, "upper_mark_eV": -0.2}, "Zn 3d": {"electrons_per_atom": 10.0, "centre_eV": -7.78, "lower_mark_eV": -8.3, "upper_mark_eV": -7.3}}, "states_at_the_fermi_level_per_eV_per_atom": 0.31, "mean_states_per_eV_per_atom_in_ranges_from_the_fermi_level": {"−1.5 to 0 eV": 0.33, "−0.3 to 0 eV": 0.35, "0 to 0.3 eV": 0.31, "0 to 1.5 eV": 0.36}, "shares_at_the_fermi_level_percent": {"Sc 3d": 31, "Zn 3d": 2, "the rest": 67}, "states_at_the_fermi_level_per_eV_per_atom_of_its_element": {"Sc 3d": 1.17, "Zn 3d": 0.008}}, "ground_state": {"method": "r²SCAN", "program": "our DFT code", "energy_above_hull_meV_per_atom": 0, "magnetic_order": "none"}, "notes_on_the_results": {"notes": ["Within 1.5 eV of the Fermi level the density of states, per eV and atom and averaged over about 0.1 eV, is highest (0.55) at +1.00 eV. It stays above half of that from +0.48 to +1.33 eV. Within 1.5 eV of the Fermi level it is lowest (0.23) at +1.40 eV.", "The rest of the states lies in shells that aren't named, such as most elements' outer s, or in no orbital, as between the atoms. At the Fermi level it is so large that the named shells are a poor description. Most metals' empty p shells aren't projected on, so their neighbours' counts and shares take in part of that weight."]}, "run_times": {"this_property": ["Our DFT code, r²SCAN single point with density of states (12 atoms, 320 k-points, 1,800-point k-mesh for the density of states): 38 s on 16 vCPUs (AMD EPYC)."]}}